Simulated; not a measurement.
{"formula": "CaCuScTe2Se", "space_group": "Cmcm", "property": "elastic stiffness", "method": {"name": "r²SCAN, from the stresses under strains of about 1% with the atoms relaxed, at 0 K", "program": "dft", "known_error": "In our tests of r²SCAN on semiconductors and insulators without moments, the bulk modulus was typically 6% from the measured one (167 crystals), and the shear modulus 4%, mostly too high (57)."}, "notes": ["The constants are the independent ones, in Voigt's notation, with x along a and y in the plane of a and b.", "The first three moduli are a polycrystal's, as Hill's means of Reuss's and Voigt's bounds, and they give the sound speeds and the Debye temperature. The hydrostatic bulk modulus is a single crystal's, in the limit of zero pressure. The minimum conductivity is Cahill's estimate of what vibrations alone would carry in the same solid fully disordered, at high temperature, and isn't the crystal's.", "An elastically stable crystal can still have unstable vibrations.", "The values leave out spin–orbit coupling.", "The remaining notes are on the crystal's structure and ground state.", "r²SCAN puts Cu's and Ag's filled d levels too high, so such a compound's gap is typically 0.6 to 1.1 eV too narrow, and can close.", "With spin–orbit coupling a gap in r²SCAN is usually too narrow, so it needn't be nearer the real one than the gap without."], "values": {"bulk_modulus_GPa": 52.4, "shear_modulus_GPa": 28.8, "young_modulus_GPa": 72.9, "poisson_ratio": 0.27, "elastically_stable": true, "elastic_constants_GPa": {"C11": 106, "C12": 32.0, "C13": 26.8, "C22": 87.9, "C23": 32.8, "C33": 95.3, "C44": 20.3, "C55": 24.5, "C66": 37.3}, "density_g_per_cm3": 5.42, "hydrostatic_bulk_modulus_GPa": 52.3, "bulk_modulus_bounds_GPa": [52.3, 52.5], "shear_modulus_bounds_GPa": [27.9, 29.6], "universal_anisotropy_index": 0.3, "bulk_over_shear_modulus": 1.82, "young_moduli_along_x_y_z_GPa": [91.6, 71.3, 80.7], "linear_compressibilities_along_x_y_z_per_TPa": [5.72, 6.86, 6.52], "longitudinal_sound_speed_km_per_s": 4.09, "transverse_sound_speed_km_per_s": 2.3, "mean_sound_speed_km_per_s": 2.56, "debye_temperature_K": 262, "minimum_lattice_thermal_conductivity_W_per_m_K": 0.57}, "structure": {"cell": {"a": 4.108, "b": 13.896, "c": 10.37}, "sites": [["Ca", "4c", 0, 0.2659, 0.25], ["Cu", "4c", 0, 0.5212, 0.25], ["Sc", "4a", 0, 0, 0], ["Te", "8f", 0, 0.357, 0.5606], ["Se", "4c", 0, 0.9244, 0.25]], "relaxed_in": "r²SCAN", "starting_structure": "a calculated one from the Open Quantum Materials Database"}, "ground_state": {"method": "r²SCAN", "program": "dft", "energy_above_hull_meV_per_atom": 53, "magnetic_order": "none"}, "run_times": {"this_property": ["r²SCAN relaxation in a fixed cell for the elastic constants, 7 runs (12 atoms, 160 k-points): from 20 s (2 steps) to 31 s (4 steps) on 16 vCPUs (AMD EPYC), summing to 3.1 min."]}}